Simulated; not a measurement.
{"formula": "MoPd2Au", "space_group": "R3m", "property": "optical response and colour of a metal", "method": {"name": "r²SCAN", "program": "dft", "known_error": "In our tests on 21 metals, its reflectance near 633 nm missed the measured one by 4 percentage points in the median, but by 19 to 28 in copper, TiN and AuAl₂, and in an earlier test by 38 in VN."}, "notes": ["The spectrum is that of independent particles, without local fields or spin–orbit coupling. The free electrons' damping isn't calculated, but taken as 0.1 eV. The transitions between bands are smeared by 0.1 eV, and their lifetimes, which would smooth peaks and dips, are left out.", "A reflectance is a flat surface's at normal incidence, and the colour is that of its mirror reflection in daylight. They and ε are means over polarisations. The film is free-standing and has that mean ε, and the sunlight is AM1.5G. The sphere is far smaller than the wavelength, and a value for a range is a mean over photon energy.", "r²SCAN puts the filled d bands of Au too high, so any transitions from them begin too low, in a true metal by some tenths of an eV.", "The lowest plasmon is taken as the first energy at which ε₁ rises through zero with an ε₂ under 2, or under 5 if that zero is sharp. The strongest peak of energy loss can lie far higher. Over 8 eV ε₁ often grazes zero, so the plasmon can be many eV wide, and another zero could have counted. Its energy hasn't been tested against measurement."], "values": {"unscreened_plasma_energy_of_free_electrons_eV": 6.06, "least_unscreened_plasma_energy_over_polarisations_eV": 4.66, "polarisation_of_plasmon_and_onset": "across c", "lowest_plasmon_eV": 10.0, "interband_onset_eV": null, "reflectance_percent": {"450 nm": 56, "550 nm": 57, "633 nm": 58, "650 nm": 60}, "permittivity_at_633_nm": {"ε1": -4.2, "ε2": 21}, "interband_ε2": {"0.5 eV": 69, "0.75 eV": 65, "1 eV": 52, "1.25 eV": 37, "1.5 eV": 24, "2 eV": 20, "3 eV": 18, "5 eV": 8.2}, "plasmonic_quality_−ε1/ε2_at_633_nm": 0.2, "colour_CIELAB": {"L*": 80, "a*": 0, "b*": 1, "C*": 1}, "sunlight_absorbed_by_an_opaque_piece_percent": 34, "daylight_through_a_10_nm_film_percent": 20, "width_of_hyperbolic_range_eV": 0.0, "absorption_of_a_small_sphere_in_water_um2_per_um3": {"400 to 700 nm": 13, "700 to 1350 nm": 3.9}, "mean_interband_ε2_from_800_to_2500_nm": 50}, "structure": {"cell": {"a": 2.82, "c": 27.311}, "sites": [["Mo", "3a", 0, 0, 0], ["Pd", "3a", 0, 0, 0.2547], ["Pd", "3a", 0, 0, 0.4121], ["Au", "3a", 0, 0, 0.8333]], "relaxed_in": "r²SCAN", "starting_structure": "a calculated one from the Alexandria database"}, "ground_state": {"method": "r²SCAN", "program": "dft", "energy_above_hull_meV_per_atom": 39, "magnetic_order": "none"}, "notes_on_the_results": {"notes": ["The free electrons' plasma energy is 6.06 eV (6.6 across c and 4.7 along c). The plasmon is given for light polarised across c, where the crystal conducts best. With the transitions between bands, the lowest plasmon lies at 10.00 eV, where that polarisation's ε₁ rises through zero and ε₂, with the free electrons' part, is 1.9.", "Up to 8 eV, the mean ε₂ of the transitions between bands has a local peak of 82 at 0.6 eV. For light polarised across c, the ε₂ of the transitions between bands is already over 1 at 0.3 eV, the lowest energy that is looked at, so no onset is given. A clear window, in which it stays under 1 just above the plasmon, is looked for only where the plasmon lies under 5 eV.", "At 633 nm, depending on the polarisation, it reflects 60% across c and 56% along c, a contrast of 4 points.", "The absorption of a small sphere of it in water has no strong, clear peak between 0.5 and 5 eV, but rises to 61 μm² per μm³ by 5 eV. The sphere's plasmon needs ε₁ near −3.5 and a small ε₂.", "From 2.77 eV to 3.30 eV, ε₁ is negative for one polarisation and positive for another, and that is the widest of several such stretches. But to count as hyperbolic it has to be larger in size than ε₂ in both, and no such range is 0.05 eV wide. Within that stretch it comes nearest at 3.00 eV, where ε is −5.8 + 19i across c and 2.7 + 17i along c."]}, "run_times": {"this_property": ["r²SCAN single point with independent-particle optics (4 atoms, 1,024 k-points, 73 bands, k·p interpolation between the k-points): 92 s on 4 vCPUs (Intel Xeon)."]}}